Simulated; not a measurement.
{"formula": "AuGe4Te5", "space_group": "I4/mmm", "property": "electric field gradients and quadrupole couplings", "method": {"name": "r²SCAN+rVV10", "program": "dft", "known_error": "In our tests on 74 crystals, 83 quadrupole couplings of various elements lay typically 10% from the measured ones, and within 25% four times in five, though small ones can be far off."}, "notes": ["Spin–orbit coupling is left out, which can move the gradients at and beside Au and Te. In our tests it moved some heavy elements' by next to nothing, and Bi's in Bi₂Se₃ by over half."], "caution": "Some of these results are doubtful; see the notes after them.", "values": {"sites": null}, "structure": {"cell": {"a": 4.145, "c": 29.461}, "sites": [["Au", "2a", 0, 0, 0], ["Ge", "4e", 0, 0, 0.1982], ["Ge", "4e", 0, 0, 0.4], ["Te", "2b", 0, 0, 0.5], ["Te", "4e", 0, 0, 0.0989], ["Te", "4e", 0, 0, 0.3001]], "relaxed_in": "r²SCAN+rVV10", "starting_structure": "a calculated one from the Alexandria database"}, "ground_state": {"method": "r²SCAN+rVV10", "program": "dft", "energy_above_hull_meV_per_atom": 61, "magnetic_order": "none"}, "notes_on_the_results": {"notes": ["The gradients are for atoms at rest. Vzz is the tensor's principal value of largest size, in 10²¹ V/m², and η its asymmetry. C_Q is the size of eQVzz/h, for ¹⁹⁷Au, which has spin 3/2 and Q = +547 mb (Stone, IAEA, INDC(NDS)-0833, 2021). A site's number counts its element's sites in the structure's order. None is given as a value, since a gradient at Au didn't settle.", "The gradient at Au didn't settle, since its Vzz of about −0.66 changes by 0.69 on a coarser mesh of k-points.", "Vzz at other sites: Ge1 −1.87, Ge2 −1.06, Te1 −9.37, Te2 +4.43, Te3 +1.03.", "At another element's site that isn't called unsure, a coarser mesh of k-points may change the gradient by up to a quarter, or by 0.04 × 10²¹ V/m² where it is small."]}, "run_times": {"this_property": ["r²SCAN+rVV10 single point with electric field gradients, 2 runs (10 atoms, 800 eV cutoff): 28 s (675 k-points) and 58 s (1,600 k-points) on 16 vCPUs (AMD EPYC)."]}}